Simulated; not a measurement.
{"formula": "Tl2Mg2Mo3O12", "space_group": "P2_13", "property": "spin–orbit splittings at the band edges", "method": {"name": "r²SCAN with spin–orbit coupling", "program": "dft", "known_error": "In our tests on 11 semiconductors with no atom heavier than tellurium, r²SCAN's split-off energies were typically 5% under the measured ones (in Carrier and Wei, arXiv:cond-mat/0403409), while its gaps are usually too narrow, and its spin splittings have had only one test against measurement (Sakano et al., arXiv:1205.3005)."}, "notes": ["The bands, and so the gap, were made self-consistent with spin–orbit coupling, with no atom moved.", "Coordinates of k are in the reciprocal axes of the conventional cell.", "The remaining notes are on the crystal's structure and ground state.", "In a wide-gap oxide of Ti, V, Nb, Ta, Mo or W, the gap in r²SCAN is typically 0 to 15% below the measured edge of absorption, by our tests.", "With spin–orbit coupling a gap in r²SCAN is usually too narrow, so it needn't be nearer the real one than the gap without."], "caution": "The crystal's structure or ground state is in some doubt; see the notes after the results.", "values": {"r²SCAN_gap_without_the_coupling_eV": 4.31, "r²SCAN_gap_with_the_coupling_eV": 4.04, "valence_top_at": "near k = (0.17, 0, 0)", "conduction_bottom_at": "near k = (0.42, 0, 0)", "valence_spin_splitting_meV": 0, "conduction_spin_splitting_meV": 9, "conduction_spin_splitting_coefficient_α_eV_Å": 0.1}, "structure": {"cell": {"a": 10.764}, "sites": [["Tl", "4a", 0.0806, 0.0806, 0.0806], ["Tl", "4a", 0.3054, 0.3054, 0.3054], ["Mg", "4a", 0.588, 0.588, 0.588], ["Mg", "4a", 0.8637, 0.8637, 0.8637], ["Mo", "12b", 0.0489, 0.7225, 0.1291], ["O", "12b", -0.004, 0.067, 0.3532], ["O", "12b", 0.0215, 0.954, 0.8018], ["O", "12b", 0.0271, 0.7931, 0.2754], ["O", "12b", 0.0753, 0.2047, 0.7309]], "relaxed_in": "r²SCAN", "starting_structure": "a calculated one from the Materials Project"}, "ground_state": {"method": "r²SCAN", "program": "dft", "energy_above_hull_meV_per_atom": 0, "magnetic_order": "none"}, "notes_on_the_results": {"notes": ["Without the coupling, neither edge is a threefold level that lies clear of the other bands, so no split-off energy is given.", "Spins at the valence edge: the band's two branches lie within 1 meV of each other. At Γ the level is fourfold, or nearly, so no one linear coefficient describes it.", "Spins at the conduction edge: the band's two branches lie 9.0 meV apart. The edge lies 0.049 Å⁻¹ from X, where time reversal makes them meet, and 1.2 meV lower than the band there. Near X they part by 2αk, with a linear coefficient α of 0.10 eV Å along [1 0 0] and next to nothing across it. The spins keep mostly to one axis, along [1 0 0]. Their component along it makes up 100% of their squared length, with each direction of k weighted by its splitting squared. The points that are equivalent to it, or nearly, have other axes, and over them all the share is 33%. Rashba's pattern makes up 0% of the spins' squared length, with the same weights.", "The remaining notes are on the crystal's structure and ground state.", "The ground state's band edges weren't searched for again with spin–orbit coupling, so its gap with that may be too wide."]}, "run_times": {"this_property": ["r²SCAN+SOC single point with band energies (76 atoms, 3×3×3 k-mesh, with a search for the band edges over many further k-points): 13 min on 16 vCPUs (Intel Xeon)."]}}